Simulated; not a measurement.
{"formula": "Sc4RhAl12", "space_group": "Im-3m", "property": "Bader charges", "method": {"name": "r²SCAN, with Bader's analysis of the density", "program": "our DFT code", "known_error": "In our tests on over 100 crystals, our DFT code's and VASP's mean charges of an element differed by 0.01 e in the median, and by about 0.3 e at most, in perchlorates, where our DFT code's match a calculation with all the electrons."}, "notes": ["Sites are numbered by element in the order of the structure's list, and are given only where an element's atoms differ by 0.05 e or more.", "A Bader charge is not an oxidation state: in a salt it's usually smaller, and in an alloy it also counts how the atoms share the space.", "Our own script averages the atoms' charges, and gives any maximum of the density on a bond between two like atoms of a non-metal or metalloid to those atoms.", "Electrons between the atoms, as in an electride, count as an atom's unless the density has a maximum there."], "values": {"mean_charges_e": {"Sc": 1.36, "Rh": -3.97, "Al": -0.12}, "charges_of_unlike_sites_e": {"Al1": -0.36, "Al2": 0.12}, "mean_basin_volumes_Å3": {"Sc": 11.9, "Rh": 34.0, "Al": 17.5}}, "structure": {"cell": {"a": 8.357}, "sites": [["Sc", "8c", 0.25, 0.25, 0.25], ["Rh", "2a", 0, 0, 0], ["Al", "12d", 0.25, 0, 0.5], ["Al", "12e", 0.2863, 0, 0]], "relaxed_in": "r²SCAN", "starting_structure": "a calculated one from the Alexandria database"}, "ground_state": {"method": "r²SCAN", "program": "our DFT code", "energy_above_hull_meV_per_atom": 44, "magnetic_order": "none"}, "run_times": {"this_property": ["Our DFT code, r²SCAN single point with Bader charges (17 atoms, 7×7×7 k-mesh): 25 s on 4 vCPUs (AMD EPYC)."]}}